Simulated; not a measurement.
{"material": "YAl₀.₅In₀.₅O₃/Sr₀.₅Pb₀.₅TiO₃ on SrTiO₃(001)", "family": "junctions of perovskite oxides", "design": {"substrate": "SrTiO3", "face": "001", "first": "YAl0.5In0.5O3", "second": "Sr0.5Pb0.5TiO3"}, "junction": "YAl₀.₅In₀.₅O₃/Sr₀.₅Pb₀.₅TiO₃ on SrTiO₃(001)", "structure": "perovskite", "substrate": "SrTiO₃", "face": "(001)", "method": {"program": "dft", "version": "0.2.0 for most permittivities and relaxations of superlattices", "settings": "PAW at 520 eV. Each layer is relaxed in r²SCAN as a strained bulk crystal. Its band edges are those of a dielectric-dependent hybrid, which is PBE0 with its share of exact exchange set once to the inverse of the layer's electronic permittivity in r²SCAN. r²SCAN adds the shifts from a finer k-mesh and from spin–orbit coupling. The potentials at the atoms of an r²SCAN superlattice line up the two layers, whose middles are held while the interfaces relax, and the barriers are the mean of its two interfaces'."}, "check_against_measurements": {"summary": "The barrier for holes was compared with five measured junctions (Schafranek et al., 2011; Treske et al., 2015; Baniecki et al., 2017; Kim et al., 2019; Hoffmann et al., 2026), which are too few for a verdict. Two of the five are photoemission values that their authors think 0.3 and 0.4 eV too small, and two more junctions were left out since laboratories disagree. Its mean error was 0.58 eV in a value, more than the measured values' mean size of 0.34 eV, and 0.43 eV in a change between two junctions, which beats predicting no change (0.73 eV) only through one of the five. Two barriers calculated as 1.1 eV were measured as 0.16 and 0.30 eV, and one calculated as −0.54 eV as 0.15 eV. HSE06, which hadn't been chosen beforehand, did better on the same five, with 0.37 eV in a value and 0.16 eV in a change. The barrier for electrons did worse than predicting no change, with a mean error of 1.2 eV on six junctions, whose values were derived from valence offsets and gaps, or from tunnelling fits that their authors call underestimates (Kim et al., 2017 and 2019; Cho et al., 2021). Alloys and the gaps are unchecked.", "properties": {"barrier for holes": {"bar": "missed, with too few cases, an error in a change of 0.43 eV, against a bar of 0.35 and 0.73 for predicting no change, and an error in a value of 0.58 eV, against a bar of 0.17", "least_change_taken_as_resolved": "0.75 eV"}}, "failed": {"barrier for electrons": "an error in a change of 0.83 eV, against a bar of 0.13 and 0.27 for predicting no change"}}, "warnings": "An alloy is one small ordered cell, the interfaces are undoped, and the atoms don't vibrate. Whether a layer could be grown, or would relax its strain, separate or take another structure, is untested. Each bulk layer keeps a centre of inversion, so a ferroelectric is calculated unpolarised. The superlattice's free planes can polarise. In five junctions with a titanate, barring their moves in the plane changed the r²SCAN line-up by up to 0.05 eV. Relaxed in the DFT code's r²SCAN, eleven alloys' lattice constants lay from 0.1% below to 0.8% above the interpolated ones, so an alloy's strains can be out by that much. Two B cations in equal amounts are in rock-salt order, whose gap may be far from a random alloy's. The layers share an AO plane at one interface and a BO₂ plane at the other, and the barriers are the mean of the two. Those planes leave no charge even where the cations' valences differ, so any electron gas is left out.", "definitions": "The barrier for electrons is the second layer's conduction edge less the first's, and that for holes is the first's valence edge less the second's. Of the four methods, the last is the result, and the only one that the check against measurements speaks of. The substrate only sets the lattice in the plane. Strain is positive under tension, against a lattice that in an alloy is interpolated linearly between calculated ones.", "barriers_from_the_first_layer_into_the_second_eV": {"r²SCAN": {"electrons": -2.315, "holes": -0.631}, "HSE06": {"electrons": -2.082, "holes": -0.99}, "dielectric-dependent hybrid": {"electrons": -2.392, "holes": -1.414}, "that hybrid with spin–orbit coupling": {"electrons": -2.419, "holes": -1.421}}, "calculated_alignment": "straddling (type I)", "layers": [{"material": "YAl₀.₅In₀.₅O₃", "is_an_ordered_model_of_an_alloy": true, "strains_along_the_cell_vectors_in_the_plane_percent": [1.21, 1.21], "principal_strains_in_the_plane_percent": [1.21, 1.21], "strain_along_the_growth_percent": -0.85, "mean_bonds_A": {"In–O": 2.161, "Al–O": 1.932}, "mean_B_O_B_angles_degrees": {"in the plane": 144.3, "across the plane": 139.8}, "electronic_permittivity_r2scan": 4.04, "share_of_exact_exchange": 0.247, "orbitals_of_the_edges_r2scan": {"valence": {"O 2p": 0.981, "Y 4d": 0.012}, "conduction": {"O 2s": 0.282, "O 2p": 0.133, "In 5s": 0.259, "Al 3s": 0.063, "Y 4s": 0.011, "Y 5s": 0.238, "Y 4d": 0.014}}, "gap_eV": {"r²SCAN": 4.738, "HSE06": 5.669, "dielectric-dependent hybrid": 6.377, "that hybrid with spin–orbit coupling": 6.376}, "structure_before_relaxing_A": {"symbols": ["O", "O", "O", "O", "O", "O", "O", "O", "O", "O", "O", "O", "In", "Al", "Al", "In", "Y", "Y", "Y", "Y"], "cell": [[5.524, 0.0, 0.0], [0.0, 5.524, 0.0], [0.0, 0.0, 7.663532]], "positions": [[1.2429, 1.5191, -0.191583], [4.0049, 1.2429, 0.191583], [1.5191, 4.2811, -0.191583], [4.2811, 4.0049, 0.191583], [0.276208, 0.0, 1.915883], [2.485792, 2.762, 1.915883], [1.2429, 1.5191, 4.023349], [4.0049, 1.2429, 3.640183], [1.5191, 4.2811, 4.023349], [4.2811, 4.0049, 3.640183], [-0.276208, 0.0, 5.747649], [3.038208, 2.762, 5.747649], [0.0, 0.0, 0.0], [2.762, 2.762, 0.0], [0.0, 0.0, 3.831766], [2.762, 2.762, 3.831766], [2.762, 0.0, 1.915883], [0.0, 2.762, 1.915883], [2.762, 0.0, 5.747649], [0.0, 2.762, 5.747649]]}, "structure_after_relaxing_A": {"symbols": ["O", "O", "O", "O", "O", "O", "O", "O", "O", "O", "O", "O", "In", "Al", "Al", "In", "Y", "Y", "Y", "Y"], "cell": [[5.524, 0.0, 0.0], [0.0, 5.524, 0.0], [-0.027871, 0.0, 7.653163]], "positions": [[1.155867, 1.750194, 7.201289], [3.738811, 1.154273, 0.470078], [1.757318, 4.369727, 7.183085], [4.340262, 3.773806, 0.451874], [0.642398, 0.252074, 2.032167], [2.105667, 3.014074, 1.794414], [0.962876, 1.607727, 4.29666], [3.931802, 1.011806, 3.374708], [1.564327, 4.512194, 4.278455], [4.533254, 3.916273, 3.356503], [4.853731, -0.252074, 5.620996], [3.390463, 2.509926, 5.858749], [-0.0, 0.0, -0.0], [2.762, 2.762, 0.0], [-0.013935, 0.0, 3.826581], [2.748065, 2.762, 3.826581], [2.830864, -0.320532, 1.900422], [-0.082799, 2.441468, 1.92616], [2.665266, 0.320532, 5.752741], [0.054928, 3.082532, 5.727003]]}}, {"material": "Sr₀.₅Pb₀.₅TiO₃", "is_an_ordered_model_of_an_alloy": true, "strains_along_the_cell_vectors_in_the_plane_percent": [-0.36, -0.36], "principal_strains_in_the_plane_percent": [-0.36, -0.36], "strain_along_the_growth_percent": 0.46, "mean_bonds_A": {"Ti–O": 1.961}, "mean_B_O_B_angles_degrees": {"in the plane": 172.2, "across the plane": 179.9}, "electronic_permittivity_r2scan": 6.53, "share_of_exact_exchange": 0.153, "orbitals_of_the_edges_r2scan": {"valence": {"O 2p": 0.734, "Pb 6s": 0.264}, "conduction": {"Ti 3d": 0.994}}, "gap_eV": {"r²SCAN": 1.791, "HSE06": 2.598, "dielectric-dependent hybrid": 2.571, "that hybrid with spin–orbit coupling": 2.535}, "structure_before_relaxing_A": {"symbols": ["O", "O", "O", "O", "O", "O", "O", "O", "O", "O", "O", "O", "Ti", "Ti", "Ti", "Ti", "Sr", "Pb", "Sr", "Pb"], "cell": [[5.524, 0.0, 0.0], [0.0, 5.524, 0.0], [0.0, 0.0, 7.857019]], "positions": [[1.2429, 1.5191, -0.196435], [4.0049, 1.2429, 0.196435], [1.5191, 4.2811, -0.196435], [4.2811, 4.0049, 0.196435], [0.276186, 0.0, 1.964255], [2.485814, 2.762, 1.964255], [1.5191, 1.2429, 4.124945], [4.2811, 1.5191, 3.732074], [1.2429, 4.0049, 4.124945], [4.0049, 4.2811, 3.732074], [-0.276186, 0.0, 5.892764], [3.038186, 2.762, 5.892764], [0.0, 0.0, 0.0], [2.762, 2.762, 0.0], [0.0, 0.0, 3.928509], [2.762, 2.762, 3.928509], [2.762, 0.0, 1.964255], [0.0, 2.762, 1.964255], [2.762, 0.0, 5.892764], [0.0, 2.762, 5.892764]]}, "structure_after_relaxing_A": {"symbols": ["O", "O", "O", "O", "O", "O", "O", "O", "O", "O", "O", "O", "Ti", "Ti", "Ti", "Ti", "Sr", "Pb", "Sr", "Pb"], "cell": [[5.524, 0.0, 0.0], [0.0, 5.524, 0.0], [0.0, -0.000432, 7.875706]], "positions": [[1.302076, 1.459472, 7.873967], [4.034613, 1.272602, 0.001596], [1.489387, 4.250966, 7.87411], [4.221924, 4.064096, 0.00174], [0.002323, -0.000108, 1.968927], [2.759431, 2.761892, 1.968927], [1.489387, 1.272387, 3.93945], [4.221924, 1.459688, 3.936113], [1.302076, 4.06388, 3.939593], [4.034613, 4.251182, 3.936257], [5.521677, -0.000324, 5.90678], [2.764569, 2.761676, 5.90678], [-0.0, 0.0, 0.0], [2.762, 2.762, -0.0], [-0.0, -0.000216, 3.937853], [2.762, 2.761784, 3.937853], [2.762085, -0.000108, 1.968927], [0.00027, 2.761892, 1.968927], [2.761915, -0.000324, 5.90678], [-0.00027, 2.761676, 5.90678]]}}], "superlattice": {"thicknesses_A": {"Sr₀.₅Pb₀.₅TiO₃": 21.7, "YAl₀.₅In₀.₅O₃": 24.9}, "atoms_held": [1, 3, 6, 8, 11, 14, 17, 20, 23, 26, 29, 31, 34, 36, 39, 42, 45, 48, 51, 53, 56, 59, 63, 66, 70, 73, 76, 79, 82, 85, 89, 92, 95, 98, 102, 105, 108, 111, 115, 118], "structure_before_relaxing_A": {"symbols": ["O", "O", "O", "O", "O", "O", "O", "O", "O", "O", "O", "O", "O", "O", "O", "O", "O", "O", "O", "O", "O", "O", "O", "O", "O", "O", "O", "O", "O", "O", "O", "O", "O", "Ti", "Ti", "Ti", "Ti", "Ti", "Ti", "Ti", "Ti", "Ti", "Ti", "Ti", "Sr", "Sr", "Sr", "Pb", "Pb", "Pb", "Sr", "Sr", "Pb", "Pb", "Pb", "O", "O", "O", "O", "O", "O", "O", "O", "O", "O", "O", "O", "O", "O", "O", "O", "O", "O", "O", "O", "O", "O", "O", "O", "O", "O", "O", "O", "O", "O", "O", "O", "O", "O", "O", "O", "O", "O", "O", "In", "In", "In", "Al", "Al", "Al", "Al", "Al", "Al", "Al", "In", "In", "In", "Y", "Y", "Y", "Y", "Y", "Y", "Y", "Y", "Y", "Y", "Y", "Y", "Y"], "cell": [[5.524, 0.0, 0.0], [0.0, 5.524, 0.0], [-0.090581, -0.001188, 46.530971]], "positions": [[1.211495, 1.458716, 46.529232], [1.302076, 1.459472, 7.873967], [1.302076, 1.45904, 15.749673], [4.034613, 1.27217, 7.877302], [4.034613, 1.271738, 15.753008], [1.398806, 4.25021, 46.529375], [1.489387, 4.250966, 7.87411], [1.489387, 4.250534, 15.749816], [4.221924, 4.063664, 7.877446], [4.221924, 4.063232, 15.753152], [0.002323, 5.523892, 1.968927], [0.002323, 5.52346, 9.844633], [0.002323, 5.523028, 17.720339], [2.759431, 2.761892, 1.968927], [2.759431, 2.76146, 9.844633], [2.759431, 2.761028, 17.720339], [1.489387, 1.272387, 3.93945], [1.489387, 1.271955, 11.815156], [1.489387, 1.271523, 19.690862], [4.221924, 1.459688, 3.936113], [4.221924, 1.459256, 11.811819], [4.221924, 1.458824, 19.687525], [1.302076, 4.06388, 3.939593], [1.302076, 4.063448, 11.815299], [1.302076, 4.063016, 19.691005], [4.034613, 4.251182, 3.936257], [4.034613, 4.25075, 11.811963], [4.034613, 4.250318, 19.687669], [-0.002323, 5.523676, 5.90678], [-0.002323, 5.523244, 13.782486], [2.764569, 2.761676, 5.90678], [2.764569, 2.761244, 13.782486], [2.764569, 2.760812, 21.658192], [0.0, -0.0, -0.0], [0.0, 5.523568, 7.875706], [0.0, 5.523136, 15.751412], [2.762, 2.761568, 7.875706], [2.762, 2.761136, 15.751412], [0.0, 5.523784, 3.937853], [0.0, 5.523352, 11.813559], [0.0, 5.52292, 19.689265], [2.762, 2.761784, 3.937853], [2.762, 2.761352, 11.813559], [2.762, 2.76092, 19.689265], [2.762085, 5.523892, 1.968927], [2.762085, 5.52346, 9.844633], [2.762085, 5.523028, 17.720339], [0.00027, 2.761892, 1.968927], [0.00027, 2.76146, 9.844633], [0.00027, 2.761028, 17.720339], [2.761915, 5.523676, 5.90678], [2.761915, 5.523244, 13.782486], [-0.00027, 2.761676, 5.90678], [-0.00027, 2.761244, 13.782486], [-0.00027, 2.760812, 21.658192], [1.17677, 1.749006, 23.119608], [1.148899, 1.749006, 30.772771], [1.121028, 1.749006, 38.425934], [3.731843, 1.153085, 24.04156], [3.703972, 1.153085, 31.694723], [3.676101, 1.153085, 39.347886], [3.738811, 1.154273, 0.470078], [1.778221, 4.368539, 23.101404], [1.75035, 4.368539, 30.754567], [1.722479, 4.368539, 38.40773], [4.333294, 3.772618, 24.023356], [4.305423, 3.772618, 31.676519], [4.277552, 3.772618, 39.329682], [4.340262, 3.773806, 0.451874], [0.63543, 0.250886, 25.603649], [0.607559, 0.250886, 33.256812], [0.579688, 0.250886, 40.909975], [2.098699, 3.012886, 25.365896], [2.070828, 3.012886, 33.019059], [2.042957, 3.012886, 40.672222], [0.955908, 1.606539, 27.868142], [0.928037, 1.606539, 35.521305], [0.900166, 1.606539, 43.174468], [3.924834, 1.010618, 26.94619], [3.896963, 1.010618, 34.599353], [3.869092, 1.010618, 42.252516], [1.557359, 4.511006, 27.849937], [1.529488, 4.511006, 35.5031], [1.501617, 4.511006, 43.156263], [4.526286, 3.915085, 26.927985], [4.498415, 3.915085, 34.581148], [4.470544, 3.915085, 42.234311], [4.874634, 5.270738, 21.539315], [4.846763, 5.270738, 29.192478], [4.818892, 5.270738, 36.845641], [4.791021, 5.270738, 44.498804], [3.383495, 2.508738, 29.430231], [3.355624, 2.508738, 37.083394], [3.327753, 2.508738, 44.736557], [-0.006968, 5.522812, 23.571482], [-0.034839, 5.522812, 31.224645], [-0.06271, 5.522812, 38.877808], [2.755032, 2.760812, 23.571482], [2.727161, 2.760812, 31.224645], [2.69929, 2.760812, 38.877808], [2.762, 2.762, 0.0], [-0.020903, 5.522812, 27.398063], [-0.048774, 5.522812, 35.051226], [-0.076645, 5.522812, 42.704389], [2.741097, 2.760812, 27.398063], [2.713226, 2.760812, 35.051226], [2.685355, 2.760812, 42.704389], [2.823896, 5.20228, 25.471904], [2.796025, 5.20228, 33.125067], [2.768154, 5.20228, 40.77823], [5.434233, 2.44028, 25.497642], [5.406362, 2.44028, 33.150805], [5.378491, 2.44028, 40.803968], [2.686169, 0.319344, 21.67106], [2.658298, 0.319344, 29.324223], [2.630427, 0.319344, 36.977386], [2.602556, 0.319344, 44.630549], [0.04796, 3.081344, 29.298485], [0.020089, 3.081344, 36.951648], [-0.007782, 3.081344, 44.604811]]}, "structure_after_relaxing_A": {"symbols": ["O", "O", "O", "O", "O", "O", "O", "O", "O", "O", "O", "O", "O", "O", "O", "O", "O", "O", "O", "O", "O", "O", "O", "O", "O", "O", "O", "O", "O", "O", "O", "O", "O", "Ti", "Ti", "Ti", "Ti", "Ti", "Ti", "Ti", "Ti", "Ti", "Ti", "Ti", "Sr", "Sr", "Sr", "Pb", "Pb", "Pb", "Sr", "Sr", "Pb", "Pb", "Pb", "O", "O", "O", "O", "O", "O", "O", "O", "O", "O", "O", "O", "O", "O", "O", "O", "O", "O", "O", "O", "O", "O", "O", "O", "O", "O", "O", "O", "O", "O", "O", "O", "O", "O", "O", "O", "O", "O", "O", "In", "In", "In", "Al", "Al", "Al", "Al", "Al", "Al", "Al", "In", "In", "In", "Y", "Y", "Y", "Y", "Y", "Y", "Y", "Y", "Y", "Y", "Y", "Y", "Y"], "cell": [[5.524, 0.0, 0.0], [0.0, 5.524, 0.0], [-0.090581, -0.001188, 46.530971]], "positions": [[1.114393, 1.524851, 46.17958], [1.302076, 1.459472, 7.873967], [1.438591, 1.298448, 15.699905], [4.034613, 1.27217, 7.877302], [4.148344, 1.355422, 15.817833], [1.517598, 4.277583, 46.162286], [1.489387, 4.250966, 7.87411], [1.350859, 4.092367, 15.672915], [4.221924, 4.063664, 7.877446], [4.101455, 4.153759, 15.814297], [0.18931, 5.454606, 1.924269], [0.002323, 5.52346, 9.844633], [0.181261, 5.44955, 17.724267], [2.597663, 2.783021, 1.899235], [2.759431, 2.76146, 9.844633], [2.581029, 2.797294, 17.731423], [1.452002, 1.281256, 3.986229], [1.489387, 1.271955, 11.815156], [1.318786, 1.444987, 19.921288], [4.151132, 1.324101, 3.840659], [4.221924, 1.459256, 11.811819], [4.00726, 1.229539, 19.477705], [1.387105, 4.094526, 4.001524], [1.302076, 4.063448, 11.815299], [1.650833, 4.358851, 19.987421], [4.135323, 4.120559, 3.832358], [4.034613, 4.25075, 11.811963], [4.30554, 4.004371, 19.4719], [-0.053625, 5.475057, 5.891337], [-0.002323, 5.523244, 13.782486], [2.852055, 2.751825, 5.895888], [2.764569, 2.761244, 13.782486], [3.131546, 2.597582, 21.61708], [-0.115343, 0.088133, 0.006615], [0.0, 5.523568, 7.875706], [0.02009, 5.590834, 15.747722], [2.762, 2.761568, 7.875706], [2.744906, 2.815345, 15.769915], [-0.005643, 5.587853, 3.932785], [0.0, 5.523352, 11.813559], [-0.061699, 5.649279, 19.685214], [2.712687, 2.793233, 3.862], [2.762, 2.761352, 11.813559], [2.821238, 2.909578, 19.738701], [2.724745, 5.497026, 2.006425], [2.762085, 5.52346, 9.844633], [2.74495, 5.569462, 17.686793], [-0.027127, 2.868302, 1.970954], [0.00027, 2.76146, 9.844633], [0.001641, 2.880398, 17.655055], [2.749364, 5.5429, 5.898899], [2.761915, 5.523244, 13.782486], [-0.079464, 2.835614, 5.898218], [-0.00027, 2.761244, 13.782486], [0.08173, 2.87887, 21.65759], [1.321348, 1.625452, 23.202992], [1.148899, 1.749006, 30.772771], [1.124887, 1.747864, 38.426825], [3.840283, 1.185964, 23.96646], [3.703972, 1.153085, 31.694723], [3.678501, 1.170407, 39.380145], [3.914772, 1.145232, 0.189878], [1.910421, 4.421938, 23.16092], [1.75035, 4.368539, 30.754567], [1.716084, 4.371109, 38.412981], [4.344329, 3.769543, 24.039172], [4.305423, 3.772618, 31.676519], [4.261443, 3.791094, 39.371024], [4.361768, 3.913855, 0.15248], [0.661119, 0.222092, 25.627193], [0.607559, 0.250886, 33.256812], [0.574836, 0.262305, 40.938937], [2.116628, 3.0104, 25.371943], [2.070828, 3.012886, 33.019059], [2.021358, 3.024817, 40.690928], [0.965957, 1.599391, 27.867113], [0.928037, 1.606539, 35.521305], [0.868861, 1.624676, 43.217141], [3.94374, 1.014329, 26.91202], [3.896963, 1.010618, 34.599353], [3.857854, 1.008835, 42.29528], [1.551091, 4.493263, 27.881034], [1.529488, 4.511006, 35.5031], [1.489879, 4.52331, 43.206078], [4.539019, 3.906537, 26.925486], [4.498415, 3.915085, 34.581148], [4.461519, 3.924463, 42.318325], [4.997825, 5.531325, 21.548421], [4.840725, 5.2722, 29.191067], [4.818892, 5.270738, 36.845641], [4.879259, 5.349894, 44.596321], [3.38836, 2.504525, 29.429098], [3.355624, 2.508738, 37.083394], [3.22254, 2.543512, 44.729138], [0.069578, 5.436913, 23.598858], [-0.034839, 5.522812, 31.224645], [-0.064008, 5.531522, 38.893545], [2.768144, 2.764757, 23.586451], [2.727161, 2.760812, 31.224645], [2.690454, 2.76775, 38.890269], [2.811612, 2.819344, -0.003039], [-0.010351, 5.507197, 27.402019], [-0.048774, 5.522812, 35.051226], [-0.068799, 5.541681, 42.748613], [2.752367, 2.768418, 27.398628], [2.713226, 2.760812, 35.051226], [2.642769, 2.75273, 42.717865], [2.857268, 5.218177, 25.413901], [2.796025, 5.20228, 33.125067], [2.767469, 5.212735, 40.80832], [5.448809, 2.404714, 25.511622], [5.406362, 2.44028, 33.150805], [5.351117, 2.451083, 40.855543], [2.730562, 0.336466, 21.638504], [2.654347, 0.318318, 29.325011], [2.630427, 0.319344, 36.977386], [2.584941, 0.281787, 44.714049], [0.055857, 3.080159, 29.294448], [0.020089, 3.081344, 36.951648], [-0.04357, 3.100847, 44.688962]]}}, "run_times": ["r²SCAN relaxation of a strained layer in the DFT code, 4 runs (20 atoms): 30 to 50 s each on 16 vCPUs (AMD EPYC, Intel Xeon).", "r²SCAN bands and permittivity of a strained layer in the DFT code, 2 runs (20 atoms): 62 to 72 s each on 16 vCPUs (AMD EPYC).", "r²SCAN, HSE06, dielectric-dependent hybrid and spin–orbit levels of a strained layer in the DFT code, 2 runs (20 atoms): 90 to 105 s each on 16 vCPUs (AMD EPYC).", "r²SCAN relaxation of the superlattice (120 atoms): 461 s on 16 vCPUs (Intel Xeon)."]}